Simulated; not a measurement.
{"formula": "RuIn2", "space_group": "P4/mmm", "property": "relaxed structure and formation energy", "method": {"name": "r²SCAN", "program": "dft", "known_error": "On alloys and other crystals with few anions or none in our tests, it missed measured formation enthalpies by 0.05 eV per atom and volumes by 1.5% on average. Its competing phases and elements may have used any of our builds. Put on one zero, their energies agreed within 0.13 meV per atom in nine of ten, but about one magnetic run in fifty ended in another state."}, "notes": ["A learned potential took the relaxation's first steps, and DFT finished it. No distortion of lower symmetry was looked for, except any that an order of spins or orbitals brings, so the crystal may be unstable against one.", "The hull is built from a list of measured and predicted phases of these elements, in the same method. Most of those were relaxed by a learned potential and then loosely by DFT, which in a few left the potential's cell as it was.", "In our tests the cohesive energies of 22 transition metals missed by 0.4 eV per atom on average, and a compound carries its elements' errors in proportion.", "The states at the Fermi level are averaged over about 0.1 eV.", "The formation energy is relative to hcp Ru and tetragonal In.", "Our list of phases has no other structure of this formula, so none was compared."], "structure": {"cell": {"a": 4.554, "c": 3.045}, "sites": [["Ru", "1a", 0, 0, 0], ["In", "2e", 0, 0.5, 0.5]], "relaxed_in": "r²SCAN", "before_relaxation": {"source": "a calculated one from the Alexandria database", "space_group": "P4/mmm", "cell": {"a": 4.593, "c": 3.07}, "sites": [["Ru", "1a", 0, 0, 0], ["In", "2e", 0, 0.5, 0.5]]}}, "values": {"formation_energy_eV_per_atom": -0.168, "energy_above_hull_meV_per_atom": 48, "cohesive_energy_eV_per_atom": 3.87, "band_gap_eV": 0.0, "states_at_fermi_level_per_eV_per_atom": 0.42, "unenhanced_sommerfeld_coefficient_mJ_per_K2_per_mol_of_atoms": 0.98, "density_g_per_cm3": 8.69, "volume_Å3_per_atom": 21.05, "magnetic_order": "none", "dimensions_of_bonding": 3, "is_polar": false, "nearest_neighbours_Å": {"Ru–In": 2.74}, "neighbours": {"Ru": "8 In at 2.74 Å and 2 Ru at 3.05 Å", "In": "4 Ru at 2.74 Å and 6 In (2 at 3.05 and 4 at 3.22 Å)"}, "lowest_mixture_of_other_formulas": [{"formula": "RuIn3", "space_group": "P4_2/mnm", "share_of_atoms": 0.889, "formation_energy_eV_per_atom": -0.243, "structure_is_from": "the Materials Project"}, {"formula": "Ru", "share_of_atoms": 0.111}], "energy_above_that_mixture_meV_per_atom": 48}, "notes_on_the_results": {"notes": ["No lower state came from starting with parallel or opposed spins."]}, "run_times": {"relaxation_and_ground_state": ["The learned potential PET-MAD, first guess at the structure, which DFT may not use (3 atoms): 13 s on 4 vCPUs (AMD EPYC).", "r²SCAN single point, 11 runs: from 4 s (3 atoms, 504 k-points, light settings) to 9 s (6 atoms, 256 k-points, spin-polarised, light settings) on 4 vCPUs (AMD EPYC), summing to 67 s.", "r²SCAN relaxation (3 atoms, 588 k-points, 5 steps): 7 s on 4 vCPUs (AMD EPYC).", "r²SCAN relaxation (3 atoms, 3,328 k-points, 4 steps): 10 s on 16 vCPUs (AMD EPYC).", "r²SCAN single point with band energies (3 atoms, 648 k-points, bands at 301 k-points): 8 s on 4 vCPUs (AMD EPYC).", "Together these used 9.0 vCPU-minutes."]}}